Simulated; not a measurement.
{"formula": "NaCePdSe3", "space_group": "P2_1/m", "property": "relaxed structure and formation energy", "method": {"name": "r²SCAN+rVV10", "program": "dft", "known_error": "On compounds with a large volume per atom in our tests, it missed measured formation enthalpies by 0.06 eV per atom and volumes by 1.7% on average. Its competing phases and elements may have used any of our builds. Put on one zero, their energies agreed within 0.13 meV per atom in nine of ten, but about one magnetic run in fifty ended in another state."}, "notes": ["The hull is built from a list of measured and predicted phases of these elements, in the same method. Most of those were relaxed by a learned potential and then loosely by DFT, which in a few left the potential's cell as it was.", "In our tests the cohesive energies of 22 transition metals missed by 0.4 eV per atom on average, and a compound carries its elements' errors in proportion.", "The states at the Fermi level are averaged over about 0.1 eV.", "A label such as Se1 counts that element's sites, in the structure's order.", "Our list of phases has no other structure of this formula, so none was compared.", "r²SCAN leaves the 4f electron of trivalent Ce at the Fermi level, which can make an insulator a metal. A partly filled 4f shell has several states in r²SCAN, and a calculation can end in one that is up to 0.1 eV per atom above the lowest."], "structure": {"cell": {"a": 8.134, "b": 4.189, "c": 9.098, "beta": 102.3}, "sites": [["Na", "2e", 0.1878, 0.25, 0.2246], ["Ce", "2e", 0.686, 0.25, 0.1669], ["Pd", "2e", 0.0976, 0.25, 0.5675], ["Se", "2e", 0.0912, 0.25, 0.861], ["Se", "2e", 0.5637, 0.25, 0.8388], ["Se", "2e", 0.7688, 0.25, 0.4873]], "relaxed_in": "r²SCAN+rVV10", "before_relaxation": {"source": "a calculated one from the Alexandria database", "space_group": "P2_1/m", "cell": {"a": 8.275, "b": 4.22, "c": 9.214, "beta": 102.66}, "sites": [["Na", "2e", 0.1867, 0.25, 0.226], ["Ce", "2e", 0.6846, 0.25, 0.1676], ["Pd", "2e", 0.0969, 0.25, 0.574], ["Se", "2e", 0.0958, 0.25, 0.8624], ["Se", "2e", 0.562, 0.25, 0.8407], ["Se", "2e", 0.7702, 0.25, 0.4849]]}}, "values": {"formation_energy_eV_per_atom": -1.295, "energy_above_hull_meV_per_atom": 130, "cohesive_energy_eV_per_atom": 4.3, "band_gap_eV": 0.0, "states_at_fermi_level_per_eV_per_atom": 0.31, "unenhanced_sommerfeld_coefficient_mJ_per_K2_per_mol_of_atoms": 0.73, "density_g_per_cm3": 5.55, "volume_Å3_per_atom": 25.24, "magnetic_order": "none", "dimensions_of_bonding": 3, "is_polar": false, "nearest_neighbours_Å": {"Pd–Se": 2.46, "Ce–Se": 2.82, "Na–Se": 3.05}, "neighbours": {"Na": "7 Se at 3.05 to 3.31 Å", "Ce": "6 Se at 2.82 to 2.94 Å and 2 Pd at 3.39 Å [CeSe₆ octahedron, angles 84 to 96°]", "Pd": "4 Se (2 at 2.46, 1 at 2.62 and 1 at 2.68 Å), 2 Pd at 2.75 Å, 1 Na at 3.35 Å and 2 Ce at 3.39 Å [PdSe₄ tetrahedron, angles 92 to 117°]", "Se1": "1 Pd at 2.68 Å, 2 Ce at 2.82 Å and 3 Na (2 at 3.06 and 1 at 3.23 Å)", "Se2": "3 Ce (2 at 2.91 and 1 at 2.94 Å) and 2 Na at 3.05 Å", "Se3": "3 Pd (2 at 2.46 and 1 at 2.62 Å), 1 Ce at 2.85 Å and 2 Na at 3.31 Å"}, "lowest_mixture_of_other_formulas": [{"formula": "NaCeSe2", "space_group": "R-3m", "share_of_atoms": 0.667, "formation_energy_eV_per_atom": -1.948, "structure_is_from": "the Materials Project"}, {"formula": "PdSe", "space_group": "P4_2/m", "share_of_atoms": 0.333, "formation_energy_eV_per_atom": -0.378, "structure_is_from": "the Materials Project"}], "energy_above_that_mixture_meV_per_atom": 130}, "notes_on_the_results": {"notes": ["DFT reaches this structure both by itself and after a learned potential has taken the relaxation's first steps. No distortion of lower symmetry was looked for, except any that an order of spins or orbitals brings, so the crystal may be unstable against one.", "Through its 7 Se, Na shares faces with 2 Na, edges with 2 Na, 4 Ce and 3 Pd, and corners with 6 Ce and 3 Pd. Through its 6 Se, Ce shares edges with 4 Na, 4 Ce and 2 Pd, and corners with 6 Na and 1 Pd. Through its 4 Se, Pd shares edges with 3 Na, 2 Ce and 2 Pd, and corners with 3 Na, 1 Ce and 2 Pd (Pd–Se–Pd 117°).", "The formation energy is relative to bcc Na, fcc Ce, fcc Pd (ferromagnetic in r²SCAN+rVV10, unlike the real metal; the moments lower that metal by about 10 meV per Pd atom) and trigonal Se.", "No lower state came from starting with parallel or opposed spins."]}, "run_times": {"relaxation_and_ground_state": ["The learned potential PET-MAD, first guess at the structure, which DFT may not use (12 atoms): 19 s on 4 vCPUs (AMD EPYC).", "r²SCAN+rVV10 single point, 2 runs (12 atoms, 36 k-points, spin-polarised): 45 to 48 s each on 4 vCPUs (Intel Xeon).", "r²SCAN+rVV10 single point, 13 runs: from 5 s (12 atoms, 160 k-points, light settings) to 86 s (24 atoms, 80 k-points, spin-polarised, light settings) on 16 vCPUs, summing to 5.9 min.", "r²SCAN+rVV10 relaxation, 2 runs (12 atoms): 20 s (48 k-points, 6 steps) and 25 s (120 k-points, 7 steps) on 16 vCPUs (Intel Xeon).", "r²SCAN+rVV10 single point with band energies (12 atoms, 150 k-points, bands at 222 k-points): 12 s on 16 vCPUs (AMD EPYC).", "Together these used 2.0 vCPU-hours."]}}